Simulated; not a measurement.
{"material": "amorphous SiO₂/largely crystalline HfO₂ with an oxide layer of 50% Ba and 50% Rb", "family": "dipole layers between amorphous silica and largely crystalline hafnia", "design": {"dopant": "Ba", "codopant": "Rb", "share": 50}, "added_cations_1e14_per_cm2": {"Ba": 3.63, "Rb": 3.63}, "method": "Learned potentials made this structure. NEP89 quenched the two films, and PET-MAD relaxed them, and then, with every mass set to 25 u, melted the middle of the stack at 5000 K, held it at 3200 K for 4.5 ps, cooled it to 1400 K in 9 ps and then to 100 K, and relaxed it. r²SCAN at 500 eV (PAW, Γ point, dipole correction) then relaxed it for up to 12 steps, towards 0.12 eV/Å. Atoms tagged 0 stayed where the potentials put them, and those tagged 2 moved as one body. The undoped stacks' and crystalline oxides' values were calculated beforehand in the DFT code, with the same PAW files. A threshold shift is the vacuum step of a blank, which is the same stack with a layer of HfO₂, less this stack's.", "check_against_measurements": "This method missed its check: for six elements, differences between mean shifts were 0.32 V off, where 0.25 was allowed and predicting no change gives 0.44. That supports a large change's direction, and not its size. The other quantities are unchecked. No measured shift was compared for Ba. No measured shift was compared for Rb.", "limits": "There is no silicon channel, gate metal or fixed charge, and the layer was put at the interface by hand. The potentials have no explicit long-range electrostatics. PET-MAD's energies favour large dipoles more than r²SCAN's do, so it probably exaggerates differences between layers. The slab's free faces can set its gap. The melt's height is fixed by an assumed volume for each oxide, which the added thickness mostly repeats.", "note": "This is one small glass. Its step scatters from glass to glass by 0.6 to 1.2 V, depending on the layer, so only the mean of many is a prediction. A state's shares are as the DFT code divides it among the atoms, and another division would give other shares.", "zero_of_the_shifts": "The blank only adds HfO₂ to HfO₂, which should shift nothing, yet its vacuum step lies 0.26 ± 0.05 V from that of the stack with no layer, for an unknown cause. So the zero of these shifts is unsure by about that much, and those from the blank were mostly more negative than the measured ones.", "threshold_shift_of_all_cells_V": {"mean": -1.64, "standard_error": 0.106, "cells": 126, "mean_from_the_stack_with_no_layer": -1.378}, "r2SCAN": {"vacuum_step_hafnia_less_silica_eV": -0.091, "slab_gap_eV": 2.655, "highest_filled_state_shares": {"O": 0.95, "Si": 0.05, "Hf": 0.0, "Ba": 0.0, "Rb": 0.0}, "lowest_empty_state_shares": {"O": 0.66, "Si": 0.23, "Hf": 0.0, "Ba": 0.03, "Rb": 0.08}, "threshold_shift_V": -0.916, "largest_force_left_eV_per_angstrom": 0.088, "dopants": {"Ba": {"effective_coordination_number": 4.77, "oxygen_bond_angstrom": 2.658, "share_of_its_oxygens_on_Si": 0.39, "share_of_its_oxygens_on_Hf": 0.72}, "Rb": {"effective_coordination_number": 5.39, "oxygen_bond_angstrom": 2.883, "share_of_its_oxygens_on_Si": 0.9, "share_of_its_oxygens_on_Hf": 0.1}}, "Si_O_Si_bridges": 44, "oxygens_on_one_Si": 8, "O_O_bonds": 0}, "structure_from_the_learned_potentials": {"cell_angstrom": [10.5, 10.5, 30.0], "elements": "O Si O Si O O O O O O Si O Si O O O O Si O Si O O O Si O O Si O O O O Si Si Si O O Si O Si O O O O O O O Si Si Si O Si O Si Si O Si O O O O Si O Si Si O O O O O O Si O O Hf O O Hf Hf Hf Hf O Hf O O Hf O Hf Hf Hf Hf O Hf O O O Hf O O Hf Hf O O O O O O O O O O O Hf Hf O O O O O Hf O Hf Hf O Hf Hf O O O Hf O O O O O O O Hf O O O O O O O Ba Rb O Rb O O Ba O O Ba Ba O Rb Rb", "tags": "01110011101001001010010001100110000011100011000111010000011110111111101121121222211212222111122112211222212212121121222121121112222112111112121111111111111111", "positions_angstrom": [[3.092, 1.121, 7.802], [7.173, 8.992, 12.996], [5.265, 6.226, 10.098], [4.553, 0.034, 12.714], [2.183, 6.984, 6.011], [3.866, 6.94, 8.052], [1.294, 2.001, 9.928], [1.833, 7.959, 10.721], [2.319, 1.943, 12.314], [9.058, 6.115, 8.72], [2.935, 9.149, 10.69], [5.565, 9.463, 7.644], [1.804, 0.98, 8.768], [0.143, 6.112, 10.806], [3.583, 2.873, 5.988], [0.832, 9.074, 6.65], [8.547, 1.481, 10.258], [8.568, 6.41, 7.21], [2.242, 10.174, 9.663], [7.041, 9.083, 8.206], [3.903, 4.361, 8.285], [7.711, 4.895, 20.948], [1.005, 6.893, 8.323], [4.42, 4.039, 6.771], [9.868, 6.897, 6.32], [5.708, 9.668, 13.422], [5.968, 2.277, 11.632], [9.535, 0.22, 5.642], [8.294, 2.97, 8.271], [10.173, 1.363, 12.184], [4.412, 8.602, 10.352], [8.001, 0.454, 6.174], [0.483, 0.132, 6.376], [3.167, 1.306, 6.197], [6.786, 10.088, 5.436], [8.024, 4.979, 6.587], [3.518, 2.552, 13.257], [4.96, 6.502, 15.259], [6.21, 6.576, 16.28], [7.524, 7.674, 7.452], [7.779, 2.079, 5.996], [0.487, 0.898, 7.823], [6.902, 8.648, 9.739], [6.51, 7.762, 12.0], [7.997, 10.326, 7.703], [5.934, 3.531, 6.978], [3.774, 6.914, 6.407], [8.06, 3.002, 9.848], [0.959, 2.234, 11.5], [3.221, 9.724, 12.204], [7.532, 3.424, 6.919], [6.217, 8.05, 17.106], [3.947, 5.738, 9.158], [5.308, 9.598, 6.047], [4.627, 8.132, 5.696], [0.841, 7.464, 6.799], [4.285, 0.281, 5.63], [6.456, 3.017, 10.279], [5.221, 0.834, 11.443], [8.065, 10.052, 12.014], [8.57, 1.076, 11.822], [4.343, 5.45, 5.943], [1.34, 6.611, 9.884], [5.782, 7.751, 10.53], [8.789, 4.1, 10.777], [9.565, 5.312, 13.1], [0.677, 3.782, 11.733], [2.638, 5.643, 10.092], [7.376, 2.019, 12.511], [1.712, 0.873, 5.565], [9.963, 4.881, 11.644], [4.833, 3.167, 12.395], [3.675, 3.102, 22.557], [6.688, 8.319, 19.08], [10.231, 3.144, 18.646], [8.875, 8.349, 24.512], [1.115, 8.314, 18.722], [10.172, 3.097, 24.14], [2.261, 8.35, 23.039], [4.924, 3.098, 24.141], [6.396, 10.098, 22.749], [6.423, 1.227, 19.051], [5.886, 5.396, 17.416], [8.924, 6.597, 22.554], [9.174, 10.119, 20.41], [8.875, 1.351, 24.511], [10.172, 6.597, 24.139], [10.173, 10.097, 24.14], [7.509, 1.348, 23.036], [0.99, 4.811, 18.761], [10.446, 6.587, 18.69], [3.474, 3.047, 20.459], [4.841, 1.566, 20.25], [8.924, 10.097, 22.554], [3.626, 8.351, 24.515], [6.546, 5.038, 19.252], [10.197, 4.815, 20.523], [3.626, 4.854, 24.516], [2.26, 4.851, 23.04], [3.619, 6.454, 20.393], [5.235, 9.73, 19.315], [0.816, 4.848, 24.562], [3.626, 1.351, 24.514], [8.876, 4.85, 24.512], [1.147, 6.6, 22.751], [7.777, 8.412, 20.876], [8.926, 3.098, 22.553], [6.069, 8.347, 24.56], [10.356, 8.341, 20.534], [6.397, 3.097, 22.751], [1.176, 4.841, 16.831], [4.923, 10.097, 24.141], [0.941, 1.387, 18.632], [7.874, 6.608, 18.919], [6.068, 1.348, 24.562], [5.467, 6.929, 19.889], [1.146, 3.098, 22.752], [1.147, 10.1, 22.752], [7.51, 4.848, 23.036], [7.794, 10.128, 18.775], [2.259, 1.349, 23.04], [9.25, 6.612, 20.424], [0.802, 8.42, 16.814], [7.509, 8.348, 23.036], [3.611, 10.232, 20.391], [2.521, 6.572, 18.768], [7.729, 1.281, 20.892], [3.675, 10.099, 22.556], [4.923, 6.597, 24.14], [6.396, 6.598, 22.749], [3.675, 6.601, 22.556], [4.711, 4.513, 19.848], [5.588, 1.329, 17.323], [0.818, 8.348, 24.564], [7.359, 3.125, 19.027], [2.39, 1.315, 20.93], [9.036, 3.08, 20.358], [2.406, 4.833, 20.91], [10.215, 1.391, 20.44], [0.818, 1.347, 24.564], [2.795, 8.352, 20.814], [6.068, 4.847, 24.562], [2.488, 10.179, 18.73], [10.398, 10.052, 18.749], [3.747, 4.238, 16.66], [3.378, 6.235, 13.125], [8.109, 8.663, 14.192], [6.891, 5.221, 13.338], [0.638, 1.224, 16.758], [2.382, 3.038, 18.77], [4.242, 9.889, 16.624], [4.102, 1.114, 13.856], [3.045, 3.633, 14.271], [9.315, 10.006, 16.411], [10.027, 6.47, 15.644], [7.651, 6.2, 15.715], [0.295, 3.074, 14.896], [9.673, 8.828, 9.954]]}, "structure_after_r2SCAN": {"cell_angstrom": [10.5, 10.5, 30.0], "elements": "O Si O Si O O O O O O Si O Si O O O O Si O Si O O O Si O O Si O O O O Si Si Si O O Si O Si O O O O O O O Si Si Si O Si O Si Si O Si O O O O Si O Si Si O O O O O O Si O O Hf O O Hf Hf Hf Hf O Hf O O Hf O Hf Hf Hf Hf O Hf O O O Hf O O Hf Hf O O O O O O O O O O O Hf Hf O O O O O Hf O Hf Hf O Hf Hf O O O Hf O O O O O O O Hf O O O O O O O Ba Rb O Rb O O Ba O O Ba Ba O Rb Rb", "tags": "01110011101001001010010001100110000011100011000111010000011110111111101121121222211212222111122112211222212212121121222121121112222112111112121111111111111111", "positions_angstrom": [[3.092, 1.121, 7.802], [7.13, 8.893, 12.971], [5.28, 6.198, 10.059], [4.523, -0.077, 12.756], [2.183, 6.984, 6.011], [3.866, 6.94, 8.052], [1.267, 2.04, 9.883], [1.768, 7.935, 10.699], [2.3, 1.828, 12.214], [9.058, 6.115, 8.72], [2.896, 9.105, 10.689], [5.565, 9.463, 7.644], [1.804, 0.98, 8.768], [0.149, 6.01, 10.824], [3.583, 2.873, 5.988], [0.832, 9.074, 6.65], [8.458, 1.372, 10.218], [8.568, 6.41, 7.21], [2.232, 10.191, 9.695], [7.041, 9.083, 8.206], [3.903, 4.361, 8.285], [6.587, 4.845, 20.843], [1.005, 6.893, 8.323], [4.42, 4.039, 6.771], [9.868, 6.897, 6.32], [5.724, 9.614, 13.456], [5.919, 2.159, 11.664], [9.535, 0.22, 5.642], [8.294, 2.97, 8.271], [10.142, 1.269, 12.093], [4.353, 8.554, 10.279], [8.001, 0.454, 6.174], [0.483, 0.132, 6.376], [3.167, 1.306, 6.197], [6.786, 10.088, 5.436], [8.024, 4.979, 6.587], [3.416, 2.42, 13.266], [3.754, 6.625, 15.271], [5.107, 6.622, 16.136], [7.524, 7.674, 7.452], [7.779, 2.079, 5.996], [0.487, 0.898, 7.823], [6.856, 8.658, 9.73], [6.456, 7.73, 11.95], [7.997, 10.326, 7.703], [5.934, 3.531, 6.978], [3.774, 6.914, 6.407], [7.995, 2.904, 9.837], [0.925, 2.188, 11.469], [3.212, 9.598, 12.218], [7.532, 3.424, 6.919], [5.152, 8.056, 17.023], [3.947, 5.738, 9.158], [5.308, 9.598, 6.047], [4.627, 8.132, 5.696], [0.841, 7.464, 6.799], [4.285, 0.281, 5.63], [6.396, 2.912, 10.301], [5.199, 0.709, 11.47], [8.053, 9.964, 12.037], [8.535, 0.982, 11.785], [4.343, 5.45, 5.943], [1.313, 6.564, 9.88], [5.733, 7.738, 10.489], [8.751, 3.999, 10.732], [9.348, 5.275, 13.037], [0.582, 3.708, 11.814], [2.635, 5.634, 10.078], [7.357, 1.922, 12.506], [1.712, 0.873, 5.565], [9.863, 4.806, 11.628], [4.777, 3.018, 12.455], [2.544, 3.041, 22.471], [5.614, 8.275, 18.988], [9.172, 3.068, 18.606], [7.745, 8.287, 24.426], [0.076, 8.244, 18.742], [9.042, 3.036, 24.054], [1.13, 8.289, 22.953], [3.794, 3.037, 24.055], [5.265, 10.037, 22.664], [5.314, 1.165, 18.976], [4.932, 5.373, 17.243], [7.794, 6.536, 22.468], [8.06, 10.064, 20.34], [7.744, 1.289, 24.426], [9.041, 6.536, 24.054], [9.043, 10.036, 24.055], [6.379, 1.287, 22.95], [-0.057, 4.727, 18.732], [9.394, 6.514, 18.638], [2.43, 2.991, 20.391], [3.768, 1.492, 20.232], [7.794, 10.036, 22.468], [2.496, 8.29, 24.429], [5.475, 4.999, 19.121], [9.095, 4.748, 20.466], [2.495, 4.793, 24.43], [1.129, 4.79, 22.954], [2.554, 6.39, 20.314], [4.158, 9.671, 19.254], [-0.314, 4.787, 24.476], [2.495, 1.29, 24.428], [7.745, 4.788, 24.426], [0.016, 6.539, 22.665], [6.667, 8.356, 20.788], [7.795, 3.037, 22.467], [4.938, 8.286, 24.474], [9.252, 8.275, 20.49], [5.267, 3.036, 22.665], [0.199, 4.744, 16.8], [3.793, 10.036, 24.055], [-0.084, 1.322, 18.672], [6.818, 6.568, 18.81], [4.937, 1.286, 24.476], [4.396, 6.855, 19.769], [0.016, 3.037, 22.666], [0.016, 10.039, 22.666], [6.38, 4.787, 22.95], [6.712, 10.09, 18.675], [1.128, 1.288, 22.954], [8.152, 6.548, 20.353], [-0.15, 8.366, 16.819], [6.379, 8.287, 22.951], [2.547, 10.18, 20.337], [1.466, 6.518, 18.705], [6.607, 1.222, 20.806], [2.544, 10.038, 22.47], [3.792, 6.536, 24.054], [5.265, 6.536, 22.663], [2.545, 6.54, 22.47], [3.616, 4.448, 19.661], [4.343, 1.343, 17.329], [-0.313, 8.287, 24.478], [6.268, 3.063, 18.924], [1.283, 1.264, 20.813], [7.923, 3.021, 20.278], [1.323, 4.77, 20.81], [9.101, 1.335, 20.411], [-0.313, 1.286, 24.478], [1.684, 8.285, 20.71], [4.937, 4.786, 24.476], [1.432, 10.106, 18.688], [9.347, 9.996, 18.725], [2.805, 4.103, 16.703], [2.086, 6.126, 13.381], [8.073, 8.46, 14.128], [6.472, 5.198, 13.108], [-0.249, 1.171, 16.764], [1.324, 2.971, 18.725], [3.082, 9.765, 16.608], [3.996, 0.985, 13.868], [2.785, 3.452, 14.244], [8.424, 10.026, 16.358], [8.994, 6.421, 15.756], [6.504, 6.365, 15.416], [-0.232, 2.954, 14.794], [9.57, 8.598, 10.048]]}, "run_times": ["melt and quench of 2 cells with the learned potential PET-MAD, 64 runs (158 atoms): 2,030 to 7,822 s each on 4 vCPUs (AMD EPYC, Intel Xeon).", "r²SCAN relaxation, 126 runs (158 atoms): 132 to 1,208 s each on 16 vCPUs (AMD EPYC, Intel Xeon).", "HSE06 single point, 4 runs (158 atoms): 403 to 913 s each on 16 vCPUs (AMD EPYC, Intel Xeon)."]}